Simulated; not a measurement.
{"material": "amorphous Ti₀.₆Nb₀.₄O₂.₂ on GaN", "family": "amorphous insulators on GaN and silicon carbide", "design": {"channel": "GaN", "host": "Ti", "guest": "Nb", "share": 0.4, "nitrogen": 0}, "what": "one periodic stack of amorphous Ti₀.₆Nb₀.₄O₂.₂ and GaN(0001), with two interfaces", "formula": "Ga120Nb14Ti21H18N120O86", "method": "Quenched from the melt with the learned potential PET-MAD, and partly relaxed in r²SCAN with the channel's inner planes held. The barriers use this stack's line-up, HSE06 edges for the channel, and dielectric-dependent PBE0 edges for the vibrating glass. The channel is two mirrored halves, whose backs are capped with hydrogen and face each other across a gap.", "check_against_measurements": {"summary": "Barriers for holes were compared with 18 photoemission values from three groups, mostly of simple oxides on GaN. A change of insulator within one group's values was 0.63 eV off, against 1.03 eV for predicting no change, but among the metal oxides alone it was hardly better than predicting no change. Barriers for electrons failed the same check (1.6 eV off, no better than no change), and oxynitrides, the interface's own dipole and the other properties are unchecked.", "properties": {"barrier for holes": {"bar": "missed, with an error in a change of 0.63 eV, where 0.5 was allowed and predicting no change gives 1.03", "least_change_taken_as_resolved": "0.65 eV"}}, "failed": {"barrier for electrons": "an error in a change of 1.63 eV, against a bar of 0.50 and 1.60 for predicting no change"}}, "known_limit": "Against 12 measured cases on GaN and SiC, ten of this method's conduction edges were within about 0.8 eV, as often high as low. MgO's was about 3 eV too low, and that of an oxide of Al and Ti 1.5 eV too high. So a change in the barrier for electrons between insulators was no better than predicting none.", "caveats": ["By our own rule, a cell is partly crystallised if its cations' strongest Bragg peak is over half a perfect crystal's. Glassy ones have 0.15 to 0.4 of it, and some lie between.", "The hybrid's gaps of these glasses can miss those of real films by about 2 eV either way. Silica's is 9.9 eV against a measured 8.9 (Afanas'ev and Stesmans, 2000), and MgO's barriers on GaN are 2.3 eV for holes and 0.1 for electrons, against a measured 1.2 and 2.8 (Supardan and colleagues, 2019)."], "against_photoemission": "This very pair wasn't compared. In the check's TiO₂ on GaN, the insulator's conduction edge over the channel's valence edge is 0.53 eV above one group's measured value, and the barrier for holes is 0.34 eV above one group's measured value. This design may miss by another amount.", "quench_ps": 13.8, "partly_crystallised": false, "strongest_bragg_peak_of_the_cations": 0.338, "barriers_ev": {"electrons": 0.654, "holes": 1.195}, "r2scan_gap_at_one_k_point_ev": 2.289, "largest_force_left_ev_angstrom": 0.071, "structure_from_learned_potential": {"lattice_angstrom": [[9.567, 5.524, 0.0], [-9.567, 5.524, 0.0], [0.0, 0.0, 48.608]], "sites_fractional": [["Ga", 0.9938, 0.499, 0.5807], ["Ga", 0.1828, 0.8394, 0.5788], ["Ga", 0.9965, 0.9978, 0.5794], ["Ga", 0.1669, 0.3313, 0.5772], ["Ga", 0.3277, 0.6608, 0.5719], ["Ga", 0.3168, 0.1524, 0.5772], ["Ga", 0.4989, 0.4992, 0.5762], ["Ga", 0.6623, 0.8317, 0.5765], ["Ga", 0.5068, 0.0105, 0.5725], ["Ga", 0.6624, 0.3329, 0.5766], ["Ga", 0.8307, 0.6685, 0.5779], ["Ga", 0.8326, 0.1669, 0.5764], ["N", 0.159, 0.6626, 0.5646], ["N", 0.3369, 0.0021, 0.562], ["N", 0.1581, 0.163, 0.5638], ["N", 0.3319, 0.4957, 0.5623], ["N", 0.4955, 0.8335, 0.5628], ["N", 0.489, 0.3251, 0.5654], ["N", 0.6645, 0.6667, 0.5631], ["N", 0.8289, 0.9978, 0.5639], ["N", 0.6723, 0.1745, 0.5616], ["N", 0.8311, 0.5024, 0.5647], ["N", 0.0053, 0.8335, 0.5664], ["N", 0.0028, 0.3375, 0.5651], ["Ga", 0.1635, 0.6658, 0.524], ["Ga", 0.3329, 1.0, 0.5228], ["Ga", 0.165, 0.166, 0.5239], ["Ga", 0.3331, 0.4982, 0.5229], ["Ga", 0.5004, 0.8336, 0.5229], ["Ga", 0.4983, 0.3316, 0.5244], ["Ga", 0.6668, 0.6668, 0.5235], ["Ga", 0.8332, 0.9999, 0.524], ["Ga", 0.6685, 0.1686, 0.5226], ["Ga", 0.8338, 0.5008, 0.5245], ["Ga", 0.0008, 0.8337, 0.5252], ["Ga", 0.0009, 0.3349, 0.5246], ["N", 0.0, 0.5, 0.5106], ["N", 0.1667, 0.8333, 0.5106], ["N", 0.0, 0.0, 0.5106], ["N", 0.1667, 0.3333, 0.5106], ["N", 0.3333, 0.6667, 0.5106], ["N", 0.3333, 0.1667, 0.5106], ["N", 0.5, 0.5, 0.5106], ["N", 0.6667, 0.8333, 0.5106], ["N", 0.5, 0.0, 0.5106], ["N", 0.6667, 0.3333, 0.5106], ["N", 0.8333, 0.6667, 0.5106], ["N", 0.8333, 0.1667, 0.5106], ["Ga", 0.0, 0.5, 0.4704], ["Ga", 0.1667, 0.8333, 0.4704], ["Ga", 0.0, 0.0, 0.4704], ["Ga", 0.1667, 0.3333, 0.4704], ["Ga", 0.3333, 0.6667, 0.4704], ["Ga", 0.3333, 0.1667, 0.4704], ["Ga", 0.5, 0.5, 0.4704], ["Ga", 0.6667, 0.8333, 0.4704], ["Ga", 0.5, 0.0, 0.4704], ["Ga", 0.6667, 0.3333, 0.4704], ["Ga", 0.8333, 0.6667, 0.4704], ["Ga", 0.8333, 0.1667, 0.4704], ["N", 0.1667, 0.6667, 0.4572], ["N", 0.3333, 1.0, 0.4572], ["N", 0.1667, 0.1667, 0.4572], ["N", 0.3333, 0.5, 0.4572], ["N", 0.5, 0.8333, 0.4572], ["N", 0.5, 0.3333, 0.4572], ["N", 0.6667, 0.6667, 0.4572], ["N", 0.8333, 1.0, 0.4572], ["N", 0.6667, 0.1667, 0.4572], ["N", 0.8333, 0.5, 0.4572], ["N", 0.0, 0.8333, 0.4572], ["N", 1.0, 0.3333, 0.4572], ["Ga", 0.1667, 0.6667, 0.4169], ["Ga", 0.3333, 1.0, 0.4169], ["Ga", 0.1667, 0.1667, 0.4169], ["Ga", 0.3333, 0.5, 0.4169], ["Ga", 0.5, 0.8333, 0.4169], ["Ga", 0.5, 0.3333, 0.4169], ["Ga", 0.6667, 0.6667, 0.4169], ["Ga", 0.8333, 1.0, 0.4169], ["Ga", 0.6667, 0.1667, 0.4169], ["Ga", 0.8333, 0.5, 0.4169], ["Ga", 0.0, 0.8333, 0.4169], ["Ga", 1.0, 0.3333, 0.4169], ["N", 0.0, 0.5, 0.4038], ["N", 0.1667, 0.8333, 0.4038], ["N", 0.0, 0.0, 0.4038], ["N", 0.1667, 0.3333, 0.4038], ["N", 0.3333, 0.6667, 0.4038], ["N", 0.3333, 0.1667, 0.4038], ["N", 0.5, 0.5, 0.4038], ["N", 0.6667, 0.8333, 0.4038], ["N", 0.5, 0.0, 0.4038], ["N", 0.6667, 0.3333, 0.4038], ["N", 0.8333, 0.6667, 0.4038], ["N", 0.8333, 0.1667, 0.4038], ["Ga", 0.0, 0.5, 0.3635], ["Ga", 0.1667, 0.8333, 0.3635], ["Ga", 0.0, 0.0, 0.3635], ["Ga", 0.1667, 0.3333, 0.3635], ["Ga", 0.3333, 0.6667, 0.3635], ["Ga", 0.3333, 0.1667, 0.3635], ["Ga", 0.5, 0.5, 0.3635], ["Ga", 0.6667, 0.8333, 0.3635], ["Ga", 0.5, 0.0, 0.3635], ["Ga", 0.6667, 0.3333, 0.3635], ["Ga", 0.8333, 0.6667, 0.3635], ["Ga", 0.8333, 0.1667, 0.3635], ["N", 0.1667, 0.6667, 0.3503], ["N", 0.3333, 1.0, 0.3503], ["N", 0.1667, 0.1667, 0.3503], ["N", 0.3333, 0.5, 0.3503], ["N", 0.5, 0.8333, 0.3503], ["N", 0.5, 0.3333, 0.3503], ["N", 0.6667, 0.6667, 0.3503], ["N", 0.8333, 1.0, 0.3503], ["N", 0.6667, 0.1667, 0.3503], ["N", 0.8333, 0.5, 0.3503], ["N", 0.0, 0.8333, 0.3503], ["N", 1.0, 0.3333, 0.3503], ["H", 0.3333, 1.0, 0.3293], ["H", 0.1667, 0.1667, 0.3293], ["H", 0.3333, 0.5, 0.3293], ["H", 0.5, 0.8333, 0.3293], ["H", 0.6667, 0.6667, 0.3293], ["H", 0.6667, 0.1667, 0.3293], ["H", 0.8333, 0.5, 0.3293], ["H", 0.0, 0.8333, 0.3293], ["H", 1.0, 0.3333, 0.3293], ["Ga", 0.9947, 0.4968, 0.9989], ["Ga", 0.1681, 0.8379, 0.0034], ["Ga", 1.0, 0.003, 1.0], ["Ga", 0.1779, 0.335, 0.9976], ["Ga", 0.3288, 0.6701, 0.9986], ["Ga", 0.3371, 0.1665, 0.0017], ["Ga", 0.504, 0.5037, 0.0001], ["Ga", 0.6663, 0.8305, 0.0001], ["Ga", 0.503, 0.9996, 0.0021], ["Ga", 0.6651, 0.3335, 0.9979], ["Ga", 0.8343, 0.6655, 0.9995], ["Ga", 0.832, 0.1649, 0.0009], ["N", 0.1601, 0.6639, 0.0131], ["N", 0.3381, 0.0007, 0.0152], ["N", 0.1691, 0.1667, 0.013], ["N", 0.3363, 0.5069, 0.0122], ["N", 0.4989, 0.8294, 0.0132], ["N", 0.5029, 0.3374, 0.0134], ["N", 0.6706, 0.6676, 0.0137], ["N", 0.8313, 0.9987, 0.0133], ["N", 0.6672, 0.1693, 0.0135], ["N", 0.8309, 0.4979, 0.0129], ["N", 0.9979, 0.8351, 0.013], ["N", 0.0062, 0.3335, 0.011], ["Ga", 0.1658, 0.6654, 0.0533], ["Ga", 0.3346, 0.0007, 0.0545], ["Ga", 0.167, 0.1671, 0.0532], ["Ga", 0.3339, 0.5012, 0.0527], ["Ga", 0.4997, 0.832, 0.0534], ["Ga", 0.5015, 0.3345, 0.0533], ["Ga", 0.6673, 0.6666, 0.0534], ["Ga", 0.8328, 0.9995, 0.0534], ["Ga", 0.6668, 0.1678, 0.0535], ["Ga", 0.8326, 0.4994, 0.053], ["Ga", 0.9987, 0.8334, 0.0534], ["Ga", 0.0018, 0.3338, 0.0524], ["N", 0.0, 0.5, 0.0666], ["N", 0.1667, 0.8333, 0.0666], ["N", 0.0, 0.0, 0.0666], ["N", 0.1667, 0.3333, 0.0666], ["N", 0.3333, 0.6667, 0.0666], ["N", 0.3333, 0.1667, 0.0666], ["N", 0.5, 0.5, 0.0666], ["N", 0.6667, 0.8333, 0.0666], ["N", 0.5, 0.0, 0.0666], ["N", 0.6667, 0.3333, 0.0666], ["N", 0.8333, 0.6667, 0.0666], ["N", 0.8333, 0.1667, 0.0666], ["Ga", 0.0, 0.5, 0.1069], ["Ga", 0.1667, 0.8333, 0.1069], ["Ga", 0.0, 0.0, 0.1069], ["Ga", 0.1667, 0.3333, 0.1069], ["Ga", 0.3333, 0.6667, 0.1069], ["Ga", 0.3333, 0.1667, 0.1069], ["Ga", 0.5, 0.5, 0.1069], ["Ga", 0.6667, 0.8333, 0.1069], ["Ga", 0.5, 0.0, 0.1069], ["Ga", 0.6667, 0.3333, 0.1069], ["Ga", 0.8333, 0.6667, 0.1069], ["Ga", 0.8333, 0.1667, 0.1069], ["N", 0.1667, 0.6667, 0.12], ["N", 0.3333, 1.0, 0.12], ["N", 0.1667, 0.1667, 0.12], ["N", 0.3333, 0.5, 0.12], ["N", 0.5, 0.8333, 0.12], ["N", 0.5, 0.3333, 0.12], ["N", 0.6667, 0.6667, 0.12], ["N", 0.8333, 1.0, 0.12], ["N", 0.6667, 0.1667, 0.12], ["N", 0.8333, 0.5, 0.12], ["N", 0.0, 0.8333, 0.12], ["N", 1.0, 0.3333, 0.12], ["Ga", 0.1667, 0.6667, 0.1603], ["Ga", 0.3333, 1.0, 0.1603], ["Ga", 0.1667, 0.1667, 0.1603], ["Ga", 0.3333, 0.5, 0.1603], ["Ga", 0.5, 0.8333, 0.1603], ["Ga", 0.5, 0.3333, 0.1603], ["Ga", 0.6667, 0.6667, 0.1603], ["Ga", 0.8333, 1.0, 0.1603], ["Ga", 0.6667, 0.1667, 0.1603], ["Ga", 0.8333, 0.5, 0.1603], ["Ga", 0.0, 0.8333, 0.1603], ["Ga", 1.0, 0.3333, 0.1603], ["N", 0.0, 0.5, 0.1735], ["N", 0.1667, 0.8333, 0.1735], ["N", 0.0, 0.0, 0.1735], ["N", 0.1667, 0.3333, 0.1735], ["N", 0.3333, 0.6667, 0.1735], ["N", 0.3333, 0.1667, 0.1735], ["N", 0.5, 0.5, 0.1735], ["N", 0.6667, 0.8333, 0.1735], ["N", 0.5, 0.0, 0.1735], ["N", 0.6667, 0.3333, 0.1735], ["N", 0.8333, 0.6667, 0.1735], ["N", 0.8333, 0.1667, 0.1735], ["Ga", 0.0, 0.5, 0.2137], ["Ga", 0.1667, 0.8333, 0.2137], ["Ga", 0.0, 0.0, 0.2137], ["Ga", 0.1667, 0.3333, 0.2137], ["Ga", 0.3333, 0.6667, 0.2137], ["Ga", 0.3333, 0.1667, 0.2137], ["Ga", 0.5, 0.5, 0.2137], ["Ga", 0.6667, 0.8333, 0.2137], ["Ga", 0.5, 0.0, 0.2137], ["Ga", 0.6667, 0.3333, 0.2137], ["Ga", 0.8333, 0.6667, 0.2137], ["Ga", 0.8333, 0.1667, 0.2137], ["N", 0.1667, 0.6667, 0.2269], ["N", 0.3333, 1.0, 0.2269], ["N", 0.1667, 0.1667, 0.2269], ["N", 0.3333, 0.5, 0.2269], ["N", 0.5, 0.8333, 0.2269], ["N", 0.5, 0.3333, 0.2269], ["N", 0.6667, 0.6667, 0.2269], ["N", 0.8333, 1.0, 0.2269], ["N", 0.6667, 0.1667, 0.2269], ["N", 0.8333, 0.5, 0.2269], ["N", 0.0, 0.8333, 0.2269], ["N", 1.0, 0.3333, 0.2269], ["H", 0.3333, 1.0, 0.2479], ["H", 0.1667, 0.1667, 0.2479], ["H", 0.3333, 0.5, 0.2479], ["H", 0.5, 0.8333, 0.2479], ["H", 0.6667, 0.6667, 0.2479], ["H", 0.6667, 0.1667, 0.2479], ["H", 0.8333, 0.5, 0.2479], ["H", 0.0, 0.8333, 0.2479], ["H", 1.0, 0.3333, 0.2479], ["O", 0.6564, 0.1842, 0.9189], ["Nb", 0.2674, 0.8225, 0.9398], ["O", 0.7487, 0.7297, 0.8642], ["O", 0.371, 0.0538, 0.6578], ["O", 0.9651, 0.4881, 0.6191], ["O", 0.0958, 0.5955, 0.697], ["O", 0.1634, 0.0471, 0.7787], ["O", 0.5176, 0.9712, 0.9645], ["O", 0.9743, 0.2582, 0.9235], ["O", 0.2139, 0.6088, 0.8845], ["O", 0.7871, 0.2584, 0.7719], ["O", 0.7384, 0.9941, 0.9167], ["Ti", 0.3842, 0.4308, 0.9368], ["Ti", 0.9191, 0.5903, 0.9333], ["O", 0.8626, 0.0148, 0.8651], ["O", 0.542, 0.6807, 0.7635], ["O", 0.9294, 0.4499, 0.9106], ["O", 0.0538, 0.3095, 0.8699], ["Nb", 0.3253, 0.5086, 0.6346], ["Nb", 0.5786, 0.9889, 0.9286], ["O", 0.6685, 0.1656, 0.6616], ["Ti", 0.052, 0.5638, 0.6603], ["O", 0.8492, 0.6407, 0.7045], ["Ti", 0.9346, 0.6753, 0.7389], ["O", 0.8082, 0.1588, 0.9632], ["O", 0.8166, 0.682, 0.7635], ["Ti", 0.7186, 0.7607, 0.7772], ["Ti", 0.1108, 0.4875, 0.723], ["Nb", 0.4666, 0.8548, 0.6252], ["O", 0.9568, 0.5188, 0.7445], ["O", 0.7293, 0.0188, 0.8175], ["O", 0.2207, 0.3435, 0.6142], ["Nb", 0.6596, 0.5168, 0.7], ["O", 0.9968, 0.2031, 0.7845], ["O", 0.5027, 0.5204, 0.6142], ["O", 0.6843, 0.2112, 0.7126], ["O", 0.7057, 0.768, 0.8138], ["O", 0.9969, 0.0366, 0.9629], ["O", 0.4399, 0.1522, 0.7596], ["Ti", 0.0614, 0.1487, 0.8678], ["O", 0.0673, 0.088, 0.903], ["O", 0.9371, 0.9996, 0.6148], ["O", 0.2367, 0.5578, 0.7539], ["O", 0.2901, 0.694, 0.9616], ["Nb", 0.2036, 0.9389, 0.6413], ["O", 0.5472, 0.0277, 0.6101], ["O", 0.7409, 0.8171, 0.6617], ["O", 0.4364, 0.0069, 0.7084], ["O", 0.8453, 0.8367, 0.9218], ["O", 0.4886, 0.8614, 0.6625], ["Nb", 0.9237, 0.0268, 0.9285], ["Nb", 0.7331, 0.5555, 0.8719], ["O", 0.669, 0.319, 0.9595], ["Ti", 0.4705, 0.919, 0.7374], ["O", 0.3406, 0.6502, 0.6106], ["O", 0.6736, 0.8083, 0.9622], ["Nb", 0.784, 0.0832, 0.7827], ["Ti", 0.9134, 0.978, 0.6502], ["O", 0.2679, 0.1255, 0.7243], ["O", 0.0911, 0.7261, 0.9221], ["O", 0.1, 0.744, 0.6518], ["O", 0.3945, 0.0131, 0.924], ["Ti", 0.3873, 0.3766, 0.8464], ["O", 0.6698, 0.4163, 0.7348], ["Ti", 0.5859, 0.8043, 0.6872], ["O", 0.7943, 0.6862, 0.6144], ["Ti", 0.4398, 0.2662, 0.7349], ["O", 0.4772, 0.6161, 0.6589], ["Nb", 0.1351, 0.1719, 0.7992], ["Nb", 0.3936, 0.5672, 0.7381], ["O", 0.2584, 0.2346, 0.8649], ["Ti", 0.6886, 0.6875, 0.94], ["Ti", 0.5186, 0.1435, 0.6842], ["O", 0.0587, 0.0801, 0.8308], ["O", 0.5283, 0.6195, 0.9154], ["O", 0.5363, 0.5238, 0.9622], ["O", 0.2093, 0.0326, 0.6077], ["O", 0.5636, 0.4117, 0.8548], ["O", 0.8359, 0.2, 0.6131], ["O", 0.3857, 0.1694, 0.9661], ["O", 0.867, 0.5526, 0.8551], ["O", 0.4021, 0.4042, 0.7455], ["O", 0.1963, 0.8827, 0.9666], ["Ti", 0.6559, 0.6475, 0.6375], ["O", 0.2803, 0.8442, 0.6131], ["O", 0.8917, 0.3803, 0.668], ["Ti", 0.834, 0.2956, 0.9398], ["O", 0.3052, 0.3268, 0.8108], ["O", 0.3945, 0.5339, 0.8592], ["O", 0.2504, 0.3514, 0.9625], ["O", 0.6717, 0.5243, 0.6616], ["O", 0.546, 0.8079, 0.8653], ["O", 0.1851, 0.5174, 0.6539], ["Ti", 0.2445, 0.9977, 0.7507], ["Ti", 0.0793, 0.4153, 0.8999], ["O", 0.581, 0.6262, 0.7078], ["O", 0.4343, 0.8139, 0.9143], ["O", 0.7012, 0.9804, 0.6978], ["O", 0.2662, 0.4621, 0.9122], ["O", 0.5098, 0.3015, 0.6951], ["O", 0.32, 0.8742, 0.756], ["O", 0.8197, 0.9436, 0.7677], ["O", 0.459, 0.7618, 0.7177], ["O", 0.8351, 0.657, 0.9609], ["O", 0.925, 0.1332, 0.6674], ["Nb", 0.3934, 0.6439, 0.889], ["O", 0.9401, 0.3061, 0.7187], ["Ti", 0.4951, 0.2104, 0.9379], ["Ti", 0.7985, 0.3135, 0.6316], ["Ti", 0.7928, 0.3425, 0.7409], ["O", 0.0836, 0.8407, 0.7372], ["O", 0.4422, 0.32, 0.92], ["O", 0.9477, 0.4749, 0.9609], ["O", 0.6176, 0.9962, 0.7607], ["Nb", 0.7142, 0.8672, 0.8475], ["O", 0.6696, 0.3347, 0.614], ["Nb", 0.8185, 0.1913, 0.6884], ["O", 0.7653, 0.5633, 0.9119], ["O", 0.2537, 0.4753, 0.708], ["O", 0.0696, 0.9712, 0.6591], ["O", 0.6116, 0.8155, 0.6138]]}, "structure_after_r2scan": {"lattice_angstrom": [[9.567, 5.524, 0.0], [-9.567, 5.524, 0.0], [0.0, 0.0, 48.608]], "sites_fractional": [["Ga", 0.997, 0.499, 0.5807], ["Ga", 0.186, 0.8379, 0.5787], ["Ga", 0.9989, 0.9989, 0.5791], ["Ga", 0.1703, 0.3323, 0.5771], ["Ga", 0.331, 0.6608, 0.5725], ["Ga", 0.3211, 0.1544, 0.5779], ["Ga", 0.5025, 0.4999, 0.5767], ["Ga", 0.6655, 0.8326, 0.5766], ["Ga", 0.5087, 0.0109, 0.573], ["Ga", 0.666, 0.3335, 0.5772], ["Ga", 0.8347, 0.6694, 0.578], ["Ga", 0.8357, 0.1679, 0.5767], ["N", 0.1626, 0.6622, 0.5646], ["N", 0.3389, 0.0027, 0.5623], ["N", 0.1617, 0.1636, 0.564], ["N", 0.3359, 0.4969, 0.5625], ["N", 0.4981, 0.834, 0.563], ["N", 0.4931, 0.3264, 0.5657], ["N", 0.6678, 0.6676, 0.5634], ["N", 0.8318, 0.9988, 0.564], ["N", 0.6748, 0.1747, 0.562], ["N", 0.8342, 0.5028, 0.5649], ["N", 0.0095, 0.8349, 0.5667], ["N", 0.0055, 0.3378, 0.565], ["Ga", 0.1641, 0.6656, 0.5241], ["Ga", 0.3333, 0.0003, 0.523], ["Ga", 0.1656, 0.1661, 0.524], ["Ga", 0.3336, 0.4985, 0.523], ["Ga", 0.5006, 0.8338, 0.523], ["Ga", 0.4987, 0.3317, 0.5246], ["Ga", 0.667, 0.6669, 0.5237], ["Ga", 0.8334, 0.0001, 0.524], ["Ga", 0.6687, 0.1687, 0.5229], ["Ga", 0.8341, 0.5007, 0.5246], ["Ga", 0.0015, 0.8338, 0.5252], ["Ga", 0.0012, 0.3349, 0.5246], ["N", 0.0, 0.5, 0.5106], ["N", 0.1667, 0.8333, 0.5106], ["N", 0.0, 0.0, 0.5106], ["N", 0.1667, 0.3333, 0.5106], ["N", 0.3333, 0.6667, 0.5106], ["N", 0.3333, 0.1667, 0.5106], ["N", 0.5, 0.5, 0.5106], ["N", 0.6667, 0.8333, 0.5106], ["N", 0.5, 0.0, 0.5106], ["N", 0.6667, 0.3333, 0.5106], ["N", 0.8333, 0.6667, 0.5106], ["N", 0.8333, 0.1667, 0.5106], ["Ga", 0.0, 0.5, 0.4704], ["Ga", 0.1667, 0.8333, 0.4704], ["Ga", 0.0, 0.0, 0.4704], ["Ga", 0.1667, 0.3333, 0.4704], ["Ga", 0.3333, 0.6667, 0.4704], ["Ga", 0.3333, 0.1667, 0.4704], ["Ga", 0.5, 0.5, 0.4704], ["Ga", 0.6667, 0.8333, 0.4704], ["Ga", 0.5, 0.0, 0.4704], ["Ga", 0.6667, 0.3333, 0.4704], ["Ga", 0.8333, 0.6667, 0.4704], ["Ga", 0.8333, 0.1667, 0.4704], ["N", 0.1667, 0.6667, 0.4572], ["N", 0.3333, 1.0, 0.4572], ["N", 0.1667, 0.1667, 0.4572], ["N", 0.3333, 0.5, 0.4572], ["N", 0.5, 0.8333, 0.4572], ["N", 0.5, 0.3333, 0.4572], ["N", 0.6667, 0.6667, 0.4572], ["N", 0.8333, 1.0, 0.4572], ["N", 0.6667, 0.1667, 0.4572], ["N", 0.8333, 0.5, 0.4572], ["N", 0.0, 0.8333, 0.4572], ["N", 1.0, 0.3333, 0.4572], ["Ga", 0.1667, 0.6667, 0.4169], ["Ga", 0.3333, 1.0, 0.4169], ["Ga", 0.1667, 0.1667, 0.4169], ["Ga", 0.3333, 0.5, 0.4169], ["Ga", 0.5, 0.8333, 0.4169], ["Ga", 0.5, 0.3333, 0.4169], ["Ga", 0.6667, 0.6667, 0.4169], ["Ga", 0.8333, 1.0, 0.4169], ["Ga", 0.6667, 0.1667, 0.4169], ["Ga", 0.8333, 0.5, 0.4169], ["Ga", 0.0, 0.8333, 0.4169], ["Ga", 1.0, 0.3333, 0.4169], ["N", 0.0, 0.5, 0.4038], ["N", 0.1667, 0.8333, 0.4038], ["N", 0.0, 0.0, 0.4038], ["N", 0.1667, 0.3333, 0.4038], ["N", 0.3333, 0.6667, 0.4038], ["N", 0.3333, 0.1667, 0.4038], ["N", 0.5, 0.5, 0.4038], ["N", 0.6667, 0.8333, 0.4038], ["N", 0.5, 0.0, 0.4038], ["N", 0.6667, 0.3333, 0.4038], ["N", 0.8333, 0.6667, 0.4038], ["N", 0.8333, 0.1667, 0.4038], ["Ga", 0.0, 0.5, 0.3635], ["Ga", 0.1667, 0.8333, 0.3635], ["Ga", 0.0, 0.0, 0.3635], ["Ga", 0.1667, 0.3333, 0.3635], ["Ga", 0.3333, 0.6667, 0.3635], ["Ga", 0.3333, 0.1667, 0.3635], ["Ga", 0.5, 0.5, 0.3635], ["Ga", 0.6667, 0.8333, 0.3635], ["Ga", 0.5, 0.0, 0.3635], ["Ga", 0.6667, 0.3333, 0.3635], ["Ga", 0.8333, 0.6667, 0.3635], ["Ga", 0.8333, 0.1667, 0.3635], ["N", 0.1667, 0.6667, 0.3503], ["N", 0.3333, 1.0, 0.3503], ["N", 0.1667, 0.1667, 0.3503], ["N", 0.3333, 0.5, 0.3503], ["N", 0.5, 0.8333, 0.3503], ["N", 0.5, 0.3333, 0.3503], ["N", 0.6667, 0.6667, 0.3503], ["N", 0.8333, 1.0, 0.3503], ["N", 0.6667, 0.1667, 0.3503], ["N", 0.8333, 0.5, 0.3503], ["N", 0.0, 0.8333, 0.3503], ["N", 1.0, 0.3333, 0.3503], ["H", 0.3333, 1.0, 0.3293], ["H", 0.1667, 0.1667, 0.3293], ["H", 0.3333, 0.5, 0.3293], ["H", 0.5, 0.8333, 0.3293], ["H", 0.6667, 0.6667, 0.3293], ["H", 0.6667, 0.1667, 0.3293], ["H", 0.8333, 0.5, 0.3293], ["H", 0.0, 0.8333, 0.3293], ["H", 1.0, 0.3333, 0.3293], ["Ga", 0.9935, 0.4964, 0.9994], ["Ga", 0.1681, 0.8379, 0.0033], ["Ga", 0.9992, 0.0029, 0.0007], ["Ga", 0.1766, 0.3338, 0.9977], ["Ga", 0.3273, 0.6691, 0.9987], ["Ga", 0.3358, 0.1659, 0.0018], ["Ga", 0.5025, 0.5034, 0.0002], ["Ga", 0.6638, 0.8302, 0.9998], ["Ga", 0.5002, 0.9987, 0.0028], ["Ga", 0.6641, 0.3328, 0.9986], ["Ga", 0.8329, 0.6651, 0.0002], ["Ga", 0.8279, 0.1606, 0.9992], ["N", 0.1593, 0.6637, 0.0132], ["N", 0.3364, 0.0009, 0.0156], ["N", 0.1687, 0.1667, 0.0134], ["N", 0.3348, 0.5059, 0.0123], ["N", 0.4971, 0.8282, 0.0135], ["N", 0.5018, 0.3371, 0.0134], ["N", 0.6692, 0.6681, 0.0136], ["N", 0.8294, 0.9978, 0.0133], ["N", 0.6672, 0.1685, 0.0135], ["N", 0.8298, 0.4977, 0.0134], ["N", 0.998, 0.8349, 0.0131], ["N", 0.0026, 0.3304, 0.0103], ["Ga", 0.1658, 0.6656, 0.0534], ["Ga", 0.3343, 0.0007, 0.0547], ["Ga", 0.1671, 0.1672, 0.0533], ["Ga", 0.3336, 0.5011, 0.0527], ["Ga", 0.4995, 0.8317, 0.0534], ["Ga", 0.5012, 0.3345, 0.0533], ["Ga", 0.667, 0.6669, 0.0534], ["Ga", 0.8322, 0.9996, 0.0533], ["Ga", 0.6672, 0.1678, 0.0534], ["Ga", 0.8324, 0.4995, 0.0532], ["Ga", 0.9989, 0.8335, 0.0535], ["Ga", 0.0009, 0.3327, 0.0521], ["N", 0.0, 0.5, 0.0666], ["N", 0.1667, 0.8333, 0.0666], ["N", 0.0, 0.0, 0.0666], ["N", 0.1667, 0.3333, 0.0666], ["N", 0.3333, 0.6667, 0.0666], ["N", 0.3333, 0.1667, 0.0666], ["N", 0.5, 0.5, 0.0666], ["N", 0.6667, 0.8333, 0.0666], ["N", 0.5, 0.0, 0.0666], ["N", 0.6667, 0.3333, 0.0666], ["N", 0.8333, 0.6667, 0.0666], ["N", 0.8333, 0.1667, 0.0666], ["Ga", 0.0, 0.5, 0.1069], ["Ga", 0.1667, 0.8333, 0.1069], ["Ga", 0.0, 0.0, 0.1069], ["Ga", 0.1667, 0.3333, 0.1069], ["Ga", 0.3333, 0.6667, 0.1069], ["Ga", 0.3333, 0.1667, 0.1069], ["Ga", 0.5, 0.5, 0.1069], ["Ga", 0.6667, 0.8333, 0.1069], ["Ga", 0.5, 0.0, 0.1069], ["Ga", 0.6667, 0.3333, 0.1069], ["Ga", 0.8333, 0.6667, 0.1069], ["Ga", 0.8333, 0.1667, 0.1069], ["N", 0.1667, 0.6667, 0.12], ["N", 0.3333, 1.0, 0.12], ["N", 0.1667, 0.1667, 0.12], ["N", 0.3333, 0.5, 0.12], ["N", 0.5, 0.8333, 0.12], ["N", 0.5, 0.3333, 0.12], ["N", 0.6667, 0.6667, 0.12], ["N", 0.8333, 1.0, 0.12], ["N", 0.6667, 0.1667, 0.12], ["N", 0.8333, 0.5, 0.12], ["N", 0.0, 0.8333, 0.12], ["N", 1.0, 0.3333, 0.12], ["Ga", 0.1667, 0.6667, 0.1603], ["Ga", 0.3333, 1.0, 0.1603], ["Ga", 0.1667, 0.1667, 0.1603], ["Ga", 0.3333, 0.5, 0.1603], ["Ga", 0.5, 0.8333, 0.1603], ["Ga", 0.5, 0.3333, 0.1603], ["Ga", 0.6667, 0.6667, 0.1603], ["Ga", 0.8333, 1.0, 0.1603], ["Ga", 0.6667, 0.1667, 0.1603], ["Ga", 0.8333, 0.5, 0.1603], ["Ga", 0.0, 0.8333, 0.1603], ["Ga", 1.0, 0.3333, 0.1603], ["N", 0.0, 0.5, 0.1735], ["N", 0.1667, 0.8333, 0.1735], ["N", 0.0, 0.0, 0.1735], ["N", 0.1667, 0.3333, 0.1735], ["N", 0.3333, 0.6667, 0.1735], ["N", 0.3333, 0.1667, 0.1735], ["N", 0.5, 0.5, 0.1735], ["N", 0.6667, 0.8333, 0.1735], ["N", 0.5, 0.0, 0.1735], ["N", 0.6667, 0.3333, 0.1735], ["N", 0.8333, 0.6667, 0.1735], ["N", 0.8333, 0.1667, 0.1735], ["Ga", 0.0, 0.5, 0.2137], ["Ga", 0.1667, 0.8333, 0.2137], ["Ga", 0.0, 0.0, 0.2137], ["Ga", 0.1667, 0.3333, 0.2137], ["Ga", 0.3333, 0.6667, 0.2137], ["Ga", 0.3333, 0.1667, 0.2137], ["Ga", 0.5, 0.5, 0.2137], ["Ga", 0.6667, 0.8333, 0.2137], ["Ga", 0.5, 0.0, 0.2137], ["Ga", 0.6667, 0.3333, 0.2137], ["Ga", 0.8333, 0.6667, 0.2137], ["Ga", 0.8333, 0.1667, 0.2137], ["N", 0.1667, 0.6667, 0.2269], ["N", 0.3333, 1.0, 0.2269], ["N", 0.1667, 0.1667, 0.2269], ["N", 0.3333, 0.5, 0.2269], ["N", 0.5, 0.8333, 0.2269], ["N", 0.5, 0.3333, 0.2269], ["N", 0.6667, 0.6667, 0.2269], ["N", 0.8333, 1.0, 0.2269], ["N", 0.6667, 0.1667, 0.2269], ["N", 0.8333, 0.5, 0.2269], ["N", 0.0, 0.8333, 0.2269], ["N", 1.0, 0.3333, 0.2269], ["H", 0.3333, 1.0, 0.2479], ["H", 0.1667, 0.1667, 0.2479], ["H", 0.3333, 0.5, 0.2479], ["H", 0.5, 0.8333, 0.2479], ["H", 0.6667, 0.6667, 0.2479], ["H", 0.6667, 0.1667, 0.2479], ["H", 0.8333, 0.5, 0.2479], ["H", 0.0, 0.8333, 0.2479], ["H", 1.0, 0.3333, 0.2479], ["O", 0.6578, 0.1851, 0.9198], ["Nb", 0.2702, 0.818, 0.9397], ["O", 0.7512, 0.74, 0.8662], ["O", 0.3802, 0.0509, 0.6592], ["O", 0.9737, 0.4888, 0.6192], ["O", 0.1065, 0.5949, 0.6973], ["O", 0.1756, 0.0436, 0.7813], ["O", 0.505, 0.9687, 0.9657], ["O", 0.9804, 0.2696, 0.9266], ["O", 0.2146, 0.6195, 0.8899], ["O", 0.7919, 0.2556, 0.7725], ["O", 0.7396, 0.9969, 0.9146], ["Ti", 0.3829, 0.427, 0.9371], ["Ti", 0.9144, 0.5913, 0.9344], ["O", 0.8594, 0.0223, 0.864], ["O", 0.5523, 0.6817, 0.7632], ["O", 0.9198, 0.4457, 0.9117], ["O", 0.0494, 0.315, 0.8718], ["Nb", 0.3338, 0.5089, 0.6351], ["Nb", 0.5867, 0.992, 0.9311], ["O", 0.6803, 0.1663, 0.6619], ["Ti", 0.0618, 0.5664, 0.6604], ["O", 0.8577, 0.644, 0.7073], ["Ti", 0.9423, 0.6724, 0.7419], ["O", 0.7936, 0.1369, 0.961], ["O", 0.8253, 0.6757, 0.7676], ["Ti", 0.7235, 0.7548, 0.7795], ["Ti", 0.1221, 0.4858, 0.7227], ["Nb", 0.4737, 0.8542, 0.6254], ["O", 0.9669, 0.5168, 0.7454], ["O", 0.7236, 0.0153, 0.8172], ["O", 0.2254, 0.3494, 0.6139], ["Nb", 0.6716, 0.5153, 0.7007], ["O", 0.0018, 0.2001, 0.7853], ["O", 0.5093, 0.5204, 0.6147], ["O", 0.6964, 0.2106, 0.7129], ["O", 0.6943, 0.7587, 0.8158], ["O", 0.9973, 0.0378, 0.9639], ["O", 0.4507, 0.1581, 0.7626], ["Ti", 0.0567, 0.153, 0.8689], ["O", 0.0563, 0.0911, 0.904], ["O", 0.9461, 0.9967, 0.6151], ["O", 0.249, 0.5614, 0.7532], ["O", 0.2861, 0.6862, 0.9617], ["Nb", 0.2148, 0.9425, 0.6416], ["O", 0.5492, 0.0268, 0.6106], ["O", 0.7522, 0.8151, 0.6619], ["O", 0.4484, 0.0079, 0.7098], ["O", 0.8447, 0.8394, 0.9236], ["O", 0.4985, 0.8658, 0.6628], ["Nb", 0.9164, 0.0298, 0.9304], ["Nb", 0.7265, 0.5613, 0.8735], ["O", 0.6669, 0.3156, 0.9605], ["Ti", 0.4826, 0.9134, 0.7371], ["O", 0.348, 0.6515, 0.6111], ["O", 0.6664, 0.8141, 0.9616], ["Nb", 0.7915, 0.0812, 0.7833], ["Ti", 0.9239, 0.9766, 0.6506], ["O", 0.2799, 0.12, 0.7261], ["O", 0.0859, 0.7235, 0.9238], ["O", 0.1084, 0.7455, 0.6525], ["O", 0.4001, 0.0104, 0.9238], ["Ti", 0.3819, 0.3825, 0.8477], ["O", 0.6796, 0.4137, 0.7358], ["Ti", 0.5937, 0.8028, 0.6864], ["O", 0.8027, 0.6845, 0.6147], ["Ti", 0.4504, 0.2643, 0.7365], ["O", 0.49, 0.6239, 0.6589], ["Nb", 0.139, 0.1671, 0.8004], ["Nb", 0.4049, 0.5643, 0.738], ["O", 0.2548, 0.2432, 0.867], ["Ti", 0.6868, 0.6897, 0.9402], ["Ti", 0.5312, 0.1431, 0.6849], ["O", 0.0636, 0.0799, 0.8324], ["O", 0.5299, 0.618, 0.9148], ["O", 0.5342, 0.5274, 0.9624], ["O", 0.229, 0.0502, 0.61], ["O", 0.5579, 0.4193, 0.8565], ["O", 0.8424, 0.1986, 0.6136], ["O", 0.3813, 0.1656, 0.966], ["O", 0.8609, 0.5545, 0.8579], ["O", 0.4097, 0.4013, 0.7471], ["O", 0.2026, 0.8805, 0.9666], ["Ti", 0.6658, 0.6452, 0.6382], ["O", 0.2828, 0.8447, 0.613], ["O", 0.9026, 0.3817, 0.6683], ["Ti", 0.8324, 0.2985, 0.9398], ["O", 0.3029, 0.3265, 0.812], ["O", 0.3834, 0.5387, 0.8596], ["O", 0.2511, 0.347, 0.963], ["O", 0.6841, 0.5242, 0.6623], ["O", 0.542, 0.8103, 0.867], ["O", 0.1973, 0.5212, 0.6547], ["Ti", 0.2588, 0.9966, 0.7533], ["Ti", 0.0809, 0.4211, 0.9016], ["O", 0.5851, 0.6169, 0.7082], ["O", 0.4432, 0.8133, 0.9175], ["O", 0.71, 0.98, 0.6976], ["O", 0.2671, 0.46, 0.9126], ["O", 0.5218, 0.2997, 0.6959], ["O", 0.3406, 0.8797, 0.7578], ["O", 0.8303, 0.9379, 0.7712], ["O", 0.4675, 0.7568, 0.7168], ["O", 0.8313, 0.658, 0.9618], ["O", 0.9368, 0.1335, 0.6676], ["Nb", 0.3954, 0.6487, 0.8906], ["O", 0.9515, 0.304, 0.719], ["Ti", 0.4927, 0.2056, 0.9383], ["Ti", 0.8084, 0.3155, 0.6318], ["Ti", 0.8031, 0.341, 0.7414], ["O", 0.094, 0.8354, 0.7411], ["O", 0.4431, 0.318, 0.9203], ["O", 0.9435, 0.4745, 0.9618], ["O", 0.6351, 0.9953, 0.7587], ["Nb", 0.7091, 0.8687, 0.8483], ["O", 0.6772, 0.3348, 0.6146], ["Nb", 0.8305, 0.1906, 0.6884], ["O", 0.7592, 0.5664, 0.9133], ["O", 0.2634, 0.4687, 0.7081], ["O", 0.0783, 0.9702, 0.6601], ["O", 0.6201, 0.8195, 0.6141]]}, "definitions": "The barrier for holes is the channel's valence edge less the insulator's, and that for electrons is the insulator's conduction edge less the channel's. By our own rule, the glass's valence edge passes over one filled level for every 20 anions, which in oxides usually puts it 0.2 to 0.7 eV under the highest, and with nitrogen can put it further. Its conduction edge passes over up to as many empty levels that are spread over fewer than ten atoms.", "run_times": ["r²SCAN and HSE06 on the channel's crystal (4 atoms): 11 s on 16 vCPUs (Intel Xeon).", "melt, quench and vibrations of the glass with PET-MAD, 6 runs (96 atoms): 1,550 to 1,651 s each on 4 vCPUs (AMD EPYC).", "r²SCAN relaxation of the glass in the DFT code, 6 runs (96 atoms): 234 to 542 s each on 16 vCPUs (AMD EPYC).", "levels of the glass in the DFT code, once with HSE06 and twice with dielectric-dependent PBE0, 6 runs (96 atoms): 279 to 1,022 s each on 16 vCPUs (AMD EPYC, Intel Xeon).", "melt and quench of the insulator on the channel with PET-MAD, 10 runs (289 atoms): 921 to 1,795 s each on 16 vCPUs (AMD EPYC).", "r²SCAN relaxation of the stack in the DFT code, 10 runs (379 atoms): 476 to 1,915 s each on 16 vCPUs (AMD EPYC, Intel Xeon)."]}